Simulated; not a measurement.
{"formula": "Ti4O3F9", "space_group": "C2", "property": "piezoelectric response", "method": {"name": "PBEsol+U (U = 4 eV on Ti), from the Berry phases and stresses of strained cells, the Born charges and the vibrations at Γ, at 0 K", "program": "dft", "known_error": "In our tests of r²SCAN on three crystals like wurtzite, d₃₃ was 2 to 20% from the measured one, and a soft crystal's coefficients, or those whose electrons' and atoms' parts largely cancel, can be much further off; none of those tests was on a magnet or was in PBEsol+U."}, "notes": ["The remaining notes are on the crystal's structure and ground state.", "In our tests on five chlorides and bromides, the gap in r²SCAN with a U was up to 1.5 eV too narrow. We have tested no fluoride, whose gap may be several eV too narrow.", "r²SCAN+U can choose the wrong magnetic order, or give one to a crystal that really has none.", "A U can give moments to a compound with one d electron that really has none, as it does the metal SrVO₃, and VO₂, whose ions really pair."], "caution": "The crystal's structure or ground state is in some doubt; see the notes after the results.", "structure": {"cell": {"a": 9.182, "b": 5.339, "c": 9.423, "beta": 109.46}, "sites": [["Ti", "4c", 0.1097, 0, 0.8804], ["Ti", "4c", 0.1213, 0.4674, 0.3635], ["O", "2a", 0, 0.924, 0], ["O", "4c", 0.0361, 0.2154, 0.2555], ["F", "2b", 0, 0.4487, 0.5], ["F", "4c", 0.0364, 0.7085, 0.7472], ["F", "4c", 0.2868, 0.7823, 0.998], ["F", "4c", 0.2163, 0.794, 0.4926], ["F", "4c", 0.2519, 1.0655, 0.7492]], "relaxed_in": "r²SCAN+U (U = 1.4 eV on Ti)", "starting_structure": "a guess, made by putting other elements into another crystal's structure, and relaxing or resizing it with learned potentials"}, "values": {"largest_longitudinal_e_C_per_m2": null, "largest_longitudinal_d_pC_per_N": null, "largest_shear_d_pC_per_N": null, "size_of_hydrostatic_d_pC_per_N": null, "largest_longitudinal_g_mV_m_per_N": null, "largest_thickness_coupling_k2_percent": null, "largest_shear_thickness_coupling_k2_percent": null, "largest_clamped_film_e31f_C_per_m2": null, "largest_harvesting_figure_GPa": null, "e_C_per_m2": null, "d_pC_per_N": null}, "ground_state": {"method": "r²SCAN+U", "program": "dft", "energy_above_hull_meV_per_atom": 16, "magnetic_order": "ferromagnetic", "kind_of_order_is_decided_in_this_method": false}, "notes_on_the_results": {"notes": ["No reliable coefficients were found. In r²SCAN+U the gap is under 0.3 eV, so the crystal was relaxed again in PBEsol+U, with a U of 4 eV on Ti. These results are for that crystal, and the structure that is given is the one from which it began. The new cell is 4.3% larger, and its gap on the k-mesh is 0.95 eV. A vibration at Γ is imaginary, at 867i cm⁻¹, so in PBEsol+U the crystal would distort, unless zero-point motion or heat holds it. The response to a strain is given only at a minimum. That vibration's kinetic energy is 71% O, 18% Ti and 11% F. Moving the atoms along the vibration at 867i cm⁻¹ would lower the space group to P1.", "The remaining notes are on the crystal's structure and ground state.", "The crystal's relaxation moved far from the starting structure.", "The magnetic order is undecided, since the lowest states are too close to rank with confidence.", "The gap depends on the order: in r²SCAN+U and on the same k-points, another state, with opposed spins and no net moment, has a gap that is 0.33 eV wider."]}, "run_times": {"this_property": ["PBEsol+U single point (16 atoms, 50 k-points, spin-polarised): 22 s on 4 vCPUs (Intel Xeon).", "PBEsol+U single point, 2 runs (16 atoms, 192 k-points, spin-polarised): 23 s each on 16 vCPUs (Intel Xeon).", "PBEsol+U relaxation (16 atoms, 96 k-points, spin-polarised, 7 steps): 28 s on 16 vCPUs (Intel Xeon).", "PBEsol+U single point with band energies, 3 runs (16 atoms, 192 k-points, spin-polarised): from 14 s (bands at 15 k-points) to 59 s (bands at 162 k-points) on 16 vCPUs (Intel Xeon), summing to 91 s.", "PBEsol+U DFPT Γ-point phonons, permittivity and Born charges with their ground state (16 atoms, 108 k-points, 720-point k-mesh for the field's response in a reduced basis, spin-polarised): 23 min on 32 vCPUs (Intel Xeon).", "Together these used 13 vCPU-hours."]}}